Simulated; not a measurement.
{"material": "amorphous Ta₀.₆Ga₀.₄O₂.₁ on 4H-SiC", "family": "amorphous insulators on GaN and silicon carbide", "design": {"channel": "4H-SiC", "host": "Ta", "guest": "Ga", "share": 0.4, "nitrogen": 0}, "what": "one periodic stack of amorphous Ta₀.₆Ga₀.₄O₂.₁ and 4H-SiC(0001), with two interfaces", "formula": "Ga12Ta18C120H24O75Si120", "method": "Quenched from the melt with the learned potential PET-MAD, and partly relaxed in r²SCAN with the channel's inner planes held. The barriers use this stack's line-up, HSE06 edges for the channel, and dielectric-dependent PBE0 edges for the vibrating glass. The channel is two mirrored halves, whose backs are capped with hydrogen and face each other across a gap.", "check_against_measurements": {"summary": "Barriers for holes were compared with 18 photoemission values from three groups, mostly of simple oxides on GaN. A change of insulator within one group's values was 0.63 eV off, against 1.03 eV for predicting no change, but among the metal oxides alone it was hardly better than predicting no change. Barriers for electrons failed the same check (1.6 eV off, no better than no change), and oxynitrides, the interface's own dipole and the other properties are unchecked.", "properties": {"barrier for holes": {"bar": "missed, with an error in a change of 0.63 eV, where 0.5 was allowed and predicting no change gives 1.03", "least_change_taken_as_resolved": "0.65 eV"}}, "failed": {"barrier for electrons": "an error in a change of 1.63 eV, against a bar of 0.50 and 1.60 for predicting no change"}}, "known_limit": "Against 12 measured cases on GaN and SiC, ten of this method's conduction edges were within about 0.8 eV, as often high as low. MgO's was about 3 eV too low, and that of an oxide of Al and Ti 1.5 eV too high. So a change in the barrier for electrons between insulators was no better than predicting none.", "caveats": ["By our own rule, a cell is partly crystallised if its cations' strongest Bragg peak is over half a perfect crystal's. Glassy ones have 0.15 to 0.4 of it, and some lie between.", "The hybrid's gaps of these glasses can miss those of real films by about 2 eV either way. Silica's is 9.9 eV against a measured 8.9 (Afanas'ev and Stesmans, 2000), and MgO's barriers on GaN are 2.3 eV for holes and 0.1 for electrons, against a measured 1.2 and 2.8 (Supardan and colleagues, 2019)."], "quench_ps": 13.8, "partly_crystallised": false, "strongest_bragg_peak_of_the_cations": 0.488, "barriers_ev": {"electrons": 0.514, "holes": 2.408}, "r2scan_gap_at_one_k_point_ev": 2.326, "largest_force_left_ev_angstrom": 0.114, "structure_from_learned_potential": {"lattice_angstrom": [[9.228, 5.328, 0.0], [-9.228, 5.328, 0.0], [0.0, 0.0, 44.921]], "sites_fractional": [["Si", 0.0008, 0.5055, 0.6103], ["Si", 0.1693, 0.8394, 0.6097], ["Si", 0.0, 0.0052, 0.6106], ["Si", 0.1639, 0.335, 0.6107], ["Si", 0.3334, 0.6668, 0.6099], ["Si", 0.3306, 0.1652, 0.6071], ["Si", 0.4961, 0.4984, 0.6076], ["Si", 0.6632, 0.8314, 0.6103], ["Si", 0.5013, 0.0015, 0.6104], ["Si", 0.6602, 0.3373, 0.6119], ["Si", 0.8324, 0.6686, 0.6112], ["Si", 0.831, 0.167, 0.6094], ["C", 0.1673, 0.6699, 0.5964], ["C", 0.3348, 0.0005, 0.5951], ["C", 0.1643, 0.17, 0.5958], ["C", 0.3289, 0.4992, 0.5956], ["C", 0.4984, 0.8333, 0.596], ["C", 0.497, 0.3326, 0.5948], ["C", 0.6663, 0.6664, 0.596], ["C", 0.8314, 0.9998, 0.5964], ["C", 0.6663, 0.1715, 0.5971], ["C", 0.8321, 0.5012, 0.5973], ["C", 0.9997, 0.8372, 0.5969], ["C", 0.9988, 0.3366, 0.5968], ["Si", 0.1669, 0.6674, 0.5542], ["Si", 0.3336, 0.9995, 0.5536], ["Si", 0.1659, 0.1675, 0.5538], ["Si", 0.332, 0.4995, 0.5538], ["Si", 0.4995, 0.8331, 0.5541], ["Si", 0.5, 0.3331, 0.5534], ["Si", 0.6672, 0.6669, 0.5541], ["Si", 0.8329, 0.9995, 0.5542], ["Si", 0.6666, 0.1679, 0.5546], ["Si", 0.8329, 0.4999, 0.5546], ["Si", 0.9996, 0.8341, 0.5545], ["Si", 0.9999, 0.3342, 0.5542], ["C", 0.1667, 0.5, 0.5401], ["C", 0.3333, 0.8333, 0.5401], ["C", 0.1667, 1.0, 0.5401], ["C", 0.3333, 0.3333, 0.5401], ["C", 0.5, 0.6667, 0.5401], ["C", 0.5, 0.1667, 0.5401], ["C", 0.6667, 0.5, 0.5401], ["C", 0.8333, 0.8333, 0.5401], ["C", 0.6667, 1.0, 0.5401], ["C", 0.8333, 0.3333, 0.5401], ["C", 0.0, 0.6667, 0.5401], ["C", 0.0, 0.1667, 0.5401], ["Si", 0.1667, 0.5, 0.4979], ["Si", 0.3333, 0.8333, 0.4979], ["Si", 0.1667, 1.0, 0.4979], ["Si", 0.3333, 0.3333, 0.4979], ["Si", 0.5, 0.6667, 0.4979], ["Si", 0.5, 0.1667, 0.4979], ["Si", 0.6667, 0.5, 0.4979], ["Si", 0.8333, 0.8333, 0.4979], ["Si", 0.6667, 1.0, 0.4979], ["Si", 0.8333, 0.3333, 0.4979], ["Si", 0.0, 0.6667, 0.4979], ["Si", 0.0, 0.1667, 0.4979], ["C", 0.1667, 0.6667, 0.4839], ["C", 0.3333, 0.0, 0.4839], ["C", 0.1667, 0.1667, 0.4839], ["C", 0.3333, 0.5, 0.4839], ["C", 0.5, 0.8333, 0.4839], ["C", 0.5, 0.3333, 0.4839], ["C", 0.6667, 0.6667, 0.4839], ["C", 0.8333, 0.0, 0.4839], ["C", 0.6667, 0.1667, 0.4839], ["C", 0.8333, 0.5, 0.4839], ["C", 0.0, 0.8333, 0.4839], ["C", 0.0, 0.3333, 0.4839], ["Si", 0.1667, 0.6667, 0.4419], ["Si", 0.3333, 0.0, 0.4419], ["Si", 0.1667, 0.1667, 0.4419], ["Si", 0.3333, 0.5, 0.4419], ["Si", 0.5, 0.8333, 0.4419], ["Si", 0.5, 0.3333, 0.4419], ["Si", 0.6667, 0.6667, 0.4419], ["Si", 0.8333, 0.0, 0.4419], ["Si", 0.6667, 0.1667, 0.4419], ["Si", 0.8333, 0.5, 0.4419], ["Si", 0.0, 0.8333, 0.4419], ["Si", 0.0, 0.3333, 0.4419], ["C", 1.0, 0.5, 0.428], ["C", 0.1667, 0.8333, 0.428], ["C", 0.0, 0.0, 0.428], ["C", 0.1667, 0.3333, 0.428], ["C", 0.3333, 0.6667, 0.428], ["C", 0.3333, 0.1667, 0.428], ["C", 0.5, 0.5, 0.428], ["C", 0.6667, 0.8333, 0.428], ["C", 0.5, 1.0, 0.428], ["C", 0.6667, 0.3333, 0.428], ["C", 0.8333, 0.6667, 0.428], ["C", 0.8333, 0.1667, 0.428], ["Si", 1.0, 0.5, 0.3858], ["Si", 0.1667, 0.8333, 0.3858], ["Si", 0.0, 0.0, 0.3858], ["Si", 0.1667, 0.3333, 0.3858], ["Si", 0.3333, 0.6667, 0.3858], ["Si", 0.3333, 0.1667, 0.3858], ["Si", 0.5, 0.5, 0.3858], ["Si", 0.6667, 0.8333, 0.3858], ["Si", 0.5, 1.0, 0.3858], ["Si", 0.6667, 0.3333, 0.3858], ["Si", 0.8333, 0.6667, 0.3858], ["Si", 0.8333, 0.1667, 0.3858], ["C", 0.1667, 0.6667, 0.3718], ["C", 0.3333, 0.0, 0.3718], ["C", 0.1667, 0.1667, 0.3718], ["C", 0.3333, 0.5, 0.3718], ["C", 0.5, 0.8333, 0.3718], ["C", 0.5, 0.3333, 0.3718], ["C", 0.6667, 0.6667, 0.3718], ["C", 0.8333, 0.0, 0.3718], ["C", 0.6667, 0.1667, 0.3718], ["C", 0.8333, 0.5, 0.3718], ["C", 0.0, 0.8333, 0.3718], ["C", 0.0, 0.3333, 0.3718], ["H", 0.1667, 0.6667, 0.348], ["H", 0.3333, 0.0, 0.348], ["H", 0.1667, 0.1667, 0.348], ["H", 0.3333, 0.5, 0.348], ["H", 0.5, 0.8333, 0.348], ["H", 0.5, 0.3333, 0.348], ["H", 0.6667, 0.6667, 0.348], ["H", 0.8333, 0.0, 0.348], ["H", 0.6667, 0.1667, 0.348], ["H", 0.8333, 0.5, 0.348], ["H", 0.0, 0.8333, 0.348], ["H", 0.0, 0.3333, 0.348], ["Si", 0.9992, 0.5029, 0.0006], ["Si", 0.1664, 0.8357, 0.9998], ["Si", 0.0018, 0.0041, 0.9999], ["Si", 0.1721, 0.3404, 0.9994], ["Si", 0.3353, 0.67, 0.001], ["Si", 0.3383, 0.1725, 0.9992], ["Si", 0.5034, 0.5063, 0.0005], ["Si", 0.6717, 0.8375, 0.0002], ["Si", 0.5002, 0.0013, 0.9985], ["Si", 0.6667, 0.3365, 0.9997], ["Si", 0.8338, 0.6678, 0.9998], ["Si", 0.8339, 0.1648, 0.9993], ["C", 0.1677, 0.6688, 0.0142], ["C", 0.3346, 0.0036, 0.0134], ["C", 0.1705, 0.1715, 0.013], ["C", 0.3368, 0.5047, 0.0145], ["C", 0.5026, 0.8365, 0.0137], ["C", 0.5021, 0.3381, 0.014], ["C", 0.669, 0.6697, 0.0143], ["C", 0.8356, 0.0021, 0.0151], ["C", 0.667, 0.1687, 0.0126], ["C", 0.8326, 0.5014, 0.0145], ["C", 0.0002, 0.8352, 0.0135], ["C", 0.0017, 0.3352, 0.0129], ["Si", 0.1669, 0.6671, 0.0561], ["Si", 0.3336, 0.0008, 0.0555], ["Si", 0.1674, 0.1675, 0.0555], ["Si", 0.334, 0.5008, 0.0563], ["Si", 0.5006, 0.8342, 0.0558], ["Si", 0.5004, 0.3341, 0.056], ["Si", 0.6672, 0.6672, 0.0561], ["Si", 0.8336, 0.0002, 0.0562], ["Si", 0.6665, 0.1668, 0.0553], ["Si", 0.8329, 0.5001, 0.0561], ["Si", 0.9998, 0.8336, 0.0557], ["Si", 0.0002, 0.3333, 0.0555], ["C", 0.1667, 0.5, 0.0699], ["C", 0.3333, 0.8333, 0.0699], ["C", 0.1667, 1.0, 0.0699], ["C", 0.3333, 0.3333, 0.0699], ["C", 0.5, 0.6667, 0.0699], ["C", 0.5, 0.1667, 0.0699], ["C", 0.6667, 0.5, 0.0699], ["C", 0.8333, 0.8333, 0.0699], ["C", 0.6667, 1.0, 0.0699], ["C", 0.8333, 0.3333, 0.0699], ["C", 0.0, 0.6667, 0.0699], ["C", 0.0, 0.1667, 0.0699], ["Si", 0.1667, 0.5, 0.1121], ["Si", 0.3333, 0.8333, 0.1121], ["Si", 0.1667, 1.0, 0.1121], ["Si", 0.3333, 0.3333, 0.1121], ["Si", 0.5, 0.6667, 0.1121], ["Si", 0.5, 0.1667, 0.1121], ["Si", 0.6667, 0.5, 0.1121], ["Si", 0.8333, 0.8333, 0.1121], ["Si", 0.6667, 1.0, 0.1121], ["Si", 0.8333, 0.3333, 0.1121], ["Si", 0.0, 0.6667, 0.1121], ["Si", 0.0, 0.1667, 0.1121], ["C", 0.1667, 0.6667, 0.1261], ["C", 0.3333, 0.0, 0.1261], ["C", 0.1667, 0.1667, 0.1261], ["C", 0.3333, 0.5, 0.1261], ["C", 0.5, 0.8333, 0.1261], ["C", 0.5, 0.3333, 0.1261], ["C", 0.6667, 0.6667, 0.1261], ["C", 0.8333, 0.0, 0.1261], ["C", 0.6667, 0.1667, 0.1261], ["C", 0.8333, 0.5, 0.1261], ["C", 0.0, 0.8333, 0.1261], ["C", 0.0, 0.3333, 0.1261], ["Si", 0.1667, 0.6667, 0.1682], ["Si", 0.3333, 0.0, 0.1682], ["Si", 0.1667, 0.1667, 0.1682], ["Si", 0.3333, 0.5, 0.1682], ["Si", 0.5, 0.8333, 0.1682], ["Si", 0.5, 0.3333, 0.1682], ["Si", 0.6667, 0.6667, 0.1682], ["Si", 0.8333, 0.0, 0.1682], ["Si", 0.6667, 0.1667, 0.1682], ["Si", 0.8333, 0.5, 0.1682], ["Si", 0.0, 0.8333, 0.1682], ["Si", 0.0, 0.3333, 0.1682], ["C", 1.0, 0.5, 0.182], ["C", 0.1667, 0.8333, 0.182], ["C", 0.0, 0.0, 0.182], ["C", 0.1667, 0.3333, 0.182], ["C", 0.3333, 0.6667, 0.182], ["C", 0.3333, 0.1667, 0.182], ["C", 0.5, 0.5, 0.182], ["C", 0.6667, 0.8333, 0.182], ["C", 0.5, 1.0, 0.182], ["C", 0.6667, 0.3333, 0.182], ["C", 0.8333, 0.6667, 0.182], ["C", 0.8333, 0.1667, 0.182], ["Si", 1.0, 0.5, 0.2242], ["Si", 0.1667, 0.8333, 0.2242], ["Si", 0.0, 0.0, 0.2242], ["Si", 0.1667, 0.3333, 0.2242], ["Si", 0.3333, 0.6667, 0.2242], ["Si", 0.3333, 0.1667, 0.2242], ["Si", 0.5, 0.5, 0.2242], ["Si", 0.6667, 0.8333, 0.2242], ["Si", 0.5, 1.0, 0.2242], ["Si", 0.6667, 0.3333, 0.2242], ["Si", 0.8333, 0.6667, 0.2242], ["Si", 0.8333, 0.1667, 0.2242], ["C", 0.1667, 0.6667, 0.2382], ["C", 0.3333, 0.0, 0.2382], ["C", 0.1667, 0.1667, 0.2382], ["C", 0.3333, 0.5, 0.2382], ["C", 0.5, 0.8333, 0.2382], ["C", 0.5, 0.3333, 0.2382], ["C", 0.6667, 0.6667, 0.2382], ["C", 0.8333, 0.0, 0.2382], ["C", 0.6667, 0.1667, 0.2382], ["C", 0.8333, 0.5, 0.2382], ["C", 0.0, 0.8333, 0.2382], ["C", 0.0, 0.3333, 0.2382], ["H", 0.1667, 0.6667, 0.2621], ["H", 0.3333, 0.0, 0.2621], ["H", 0.1667, 0.1667, 0.2621], ["H", 0.3333, 0.5, 0.2621], ["H", 0.5, 0.8333, 0.2621], ["H", 0.5, 0.3333, 0.2621], ["H", 0.6667, 0.6667, 0.2621], ["H", 0.8333, 0.0, 0.2621], ["H", 0.6667, 0.1667, 0.2621], ["H", 0.8333, 0.5, 0.2621], ["H", 0.0, 0.8333, 0.2621], ["H", 0.0, 0.3333, 0.2621], ["O", 0.934, 0.0409, 0.7538], ["Ta", 0.8721, 0.2344, 0.8871], ["Ta", 0.6181, 0.2977, 0.7892], ["O", 0.6609, 0.3472, 0.9627], ["Ta", 0.1564, 0.6442, 0.885], ["O", 0.6539, 0.823, 0.646], ["O", 0.0914, 0.5091, 0.8049], ["O", 0.9709, 0.651, 0.7678], ["O", 0.8542, 0.7633, 0.7314], ["Ta", 0.4979, 0.319, 0.9326], ["O", 0.4195, 0.8454, 0.7708], ["O", 0.7196, 0.0285, 0.9072], ["O", 0.4852, 0.4924, 0.6435], ["O", 0.9039, 0.128, 0.8528], ["O", 0.9788, 0.908, 0.8305], ["Ta", 0.812, 0.3572, 0.7152], ["O", 0.7097, 0.2158, 0.8668], ["Ta", 0.7901, 0.8926, 0.7323], ["O", 0.5082, 0.6856, 0.9159], ["O", 0.3862, 0.2713, 0.6917], ["O", 0.8447, 0.1611, 0.6459], ["Ga", 0.3142, 0.9465, 0.7725], ["O", 0.5463, 0.201, 0.8252], ["Ga", 0.5295, 0.0168, 0.6851], ["O", 0.1157, 0.1295, 0.7014], ["O", 0.0195, 0.5286, 0.6479], ["O", 0.688, 0.8378, 0.964], ["O", 0.0238, 0.4124, 0.8671], ["O", 0.1683, 0.847, 0.6464], ["Ga", 0.1305, 0.1181, 0.7443], ["O", 0.4877, 0.9875, 0.9623], ["Ta", 0.828, 0.9471, 0.8367], ["O", 0.0148, 0.0341, 0.6475], ["O", 0.4743, 0.131, 0.7695], ["O", 0.3718, 0.3773, 0.9156], ["O", 0.2271, 0.7686, 0.7348], ["Ga", 0.5494, 0.8076, 0.7902], ["O", 0.3345, 0.6721, 0.9636], ["O", 0.1448, 0.3331, 0.6486], ["O", 0.5521, 0.5953, 0.6947], ["O", 0.2486, 0.3679, 0.8198], ["Ta", 0.8665, 0.0209, 0.9356], ["Ga", 0.1672, 0.4596, 0.8379], ["O", 0.7681, 0.3318, 0.7553], ["Ta", 0.0398, 0.7563, 0.7323], ["O", 0.9918, 0.1772, 0.9111], ["Ga", 0.1496, 0.4912, 0.6705], ["Ta", 0.3298, 0.5127, 0.9349], ["O", 0.1832, 0.8396, 0.8023], ["O", 0.3307, 0.6481, 0.6468], ["O", 0.2005, 0.3729, 0.9635], ["O", 0.7254, 0.946, 0.8028], ["Ta", 0.55, 0.4276, 0.6782], ["O", 0.9846, 0.6265, 0.9067], ["Ta", 0.2336, 0.0546, 0.6792], ["Ga", 0.3242, 0.8391, 0.9462], ["O", 0.4883, 0.6317, 0.8049], ["Ta", 0.372, 0.7129, 0.7326], ["O", 0.8394, 0.6661, 0.6476], ["Ga", 0.6808, 0.6865, 0.9377], ["Ga", 0.1435, 0.9004, 0.8378], ["O", 0.6709, 0.505, 0.9195], ["Ta", 0.37, 0.4447, 0.7867], ["O", 0.8222, 0.653, 0.9631], ["O", 0.6887, 0.1729, 0.7015], ["O", 0.6366, 0.3506, 0.6476], ["O", 0.492, 0.1934, 0.9032], ["O", 0.9998, 0.0126, 0.964], ["O", 0.2884, 0.8053, 0.9066], ["O", 0.0578, 0.6964, 0.8489], ["O", 0.2635, 0.5805, 0.7021], ["O", 0.8355, 0.3423, 0.9168], ["Ta", 0.9969, 0.6085, 0.8082], ["O", 0.3141, 0.1451, 0.6429], ["O", 0.9818, 0.5086, 0.9647], ["O", 0.6859, 0.8158, 0.861], ["O", 0.8043, 0.4596, 0.81], ["O", 0.6932, 0.4311, 0.7051], ["O", 0.0684, 0.8605, 0.6934], ["O", 0.4986, 0.9353, 0.8672], ["O", 0.3648, 0.0179, 0.6969], ["Ta", 0.8539, 0.5087, 0.9349], ["O", 0.5061, 0.5181, 0.9631], ["O", 0.1677, 0.8304, 0.9638], ["O", 0.3345, 0.5567, 0.7572], ["O", 0.5001, 0.838, 0.6988], ["O", 0.3644, 0.1967, 0.9627], ["O", 0.8305, 0.1425, 0.9639], ["O", 0.8164, 0.9933, 0.6961], ["O", 0.6029, 0.7965, 0.7485], ["O", 0.5352, 0.4126, 0.7848], ["O", 0.2569, 0.278, 0.7624], ["Ga", 0.586, 0.8504, 0.8905], ["O", 0.8197, 0.8444, 0.9166], ["O", 0.2797, 0.6358, 0.8561], ["Ta", 0.5, 0.1071, 0.8647], ["Ta", 0.9677, 0.1525, 0.6751], ["O", 0.5081, 0.0027, 0.6458], ["O", 0.2972, 0.0333, 0.8571], ["O", 0.1621, 0.9612, 0.7491], ["Ga", 0.0022, 0.6938, 0.6669], ["Ga", 0.5035, 0.7033, 0.6699], ["O", 0.972, 0.5862, 0.7047], ["O", 0.9818, 0.3266, 0.6951], ["O", 0.192, 0.5225, 0.9124]]}, "structure_after_r2scan": {"lattice_angstrom": [[9.228, 5.328, 0.0], [-9.228, 5.328, 0.0], [0.0, 0.0, 44.921]], "sites_fractional": [["Si", 0.0009, 0.501, 0.6096], ["Si", 0.1677, 0.8364, 0.6091], ["Si", 0.9996, 0.0014, 0.6097], ["Si", 0.1638, 0.3321, 0.6107], ["Si", 0.3329, 0.6659, 0.6099], ["Si", 0.33, 0.1641, 0.6086], ["Si", 0.4976, 0.5013, 0.6091], ["Si", 0.6636, 0.8318, 0.6096], ["Si", 0.4993, 0.9985, 0.6107], ["Si", 0.661, 0.3351, 0.6115], ["Si", 0.8314, 0.6646, 0.6109], ["Si", 0.8316, 0.1645, 0.6093], ["C", 0.1668, 0.6681, 0.5963], ["C", 0.3339, 0.9999, 0.5955], ["C", 0.1649, 0.1677, 0.5959], ["C", 0.3296, 0.4981, 0.5961], ["C", 0.4976, 0.8323, 0.5957], ["C", 0.4961, 0.3329, 0.596], ["C", 0.6669, 0.666, 0.596], ["C", 0.8321, 0.9985, 0.5959], ["C", 0.6656, 0.1685, 0.5975], ["C", 0.8324, 0.4985, 0.5969], ["C", 0.9983, 0.8335, 0.5966], ["C", 0.9988, 0.3336, 0.5964], ["Si", 0.1671, 0.6672, 0.554], ["Si", 0.3336, 0.9997, 0.5538], ["Si", 0.1663, 0.1673, 0.5539], ["Si", 0.3324, 0.4992, 0.554], ["Si", 0.4992, 0.8329, 0.554], ["Si", 0.4993, 0.3332, 0.554], ["Si", 0.6672, 0.6666, 0.5541], ["Si", 0.8331, 0.9993, 0.554], ["Si", 0.6664, 0.1672, 0.5546], ["Si", 0.833, 0.4993, 0.5544], ["Si", 0.9991, 0.8333, 0.5542], ["Si", 0.9998, 0.3335, 0.5541], ["C", 0.1667, 0.5, 0.5401], ["C", 0.3333, 0.8333, 0.5401], ["C", 0.1667, 1.0, 0.5401], ["C", 0.3333, 0.3333, 0.5401], ["C", 0.5, 0.6667, 0.5401], ["C", 0.5, 0.1667, 0.5401], ["C", 0.6667, 0.5, 0.5401], ["C", 0.8333, 0.8333, 0.5401], ["C", 0.6667, 1.0, 0.5401], ["C", 0.8333, 0.3333, 0.5401], ["C", 0.0, 0.6667, 0.5401], ["C", 0.0, 0.1667, 0.5401], ["Si", 0.1667, 0.5, 0.4979], ["Si", 0.3333, 0.8333, 0.4979], ["Si", 0.1667, 1.0, 0.4979], ["Si", 0.3333, 0.3333, 0.4979], ["Si", 0.5, 0.6667, 0.4979], ["Si", 0.5, 0.1667, 0.4979], ["Si", 0.6667, 0.5, 0.4979], ["Si", 0.8333, 0.8333, 0.4979], ["Si", 0.6667, 1.0, 0.4979], ["Si", 0.8333, 0.3333, 0.4979], ["Si", 0.0, 0.6667, 0.4979], ["Si", 0.0, 0.1667, 0.4979], ["C", 0.1667, 0.6667, 0.4839], ["C", 0.3333, 0.0, 0.4839], ["C", 0.1667, 0.1667, 0.4839], ["C", 0.3333, 0.5, 0.4839], ["C", 0.5, 0.8333, 0.4839], ["C", 0.5, 0.3333, 0.4839], ["C", 0.6667, 0.6667, 0.4839], ["C", 0.8333, 0.0, 0.4839], ["C", 0.6667, 0.1667, 0.4839], ["C", 0.8333, 0.5, 0.4839], ["C", 0.0, 0.8333, 0.4839], ["C", 0.0, 0.3333, 0.4839], ["Si", 0.1667, 0.6667, 0.4419], ["Si", 0.3333, 0.0, 0.4419], ["Si", 0.1667, 0.1667, 0.4419], ["Si", 0.3333, 0.5, 0.4419], ["Si", 0.5, 0.8333, 0.4419], ["Si", 0.5, 0.3333, 0.4419], ["Si", 0.6667, 0.6667, 0.4419], ["Si", 0.8333, 0.0, 0.4419], ["Si", 0.6667, 0.1667, 0.4419], ["Si", 0.8333, 0.5, 0.4419], ["Si", 0.0, 0.8333, 0.4419], ["Si", 0.0, 0.3333, 0.4419], ["C", 1.0, 0.5, 0.428], ["C", 0.1667, 0.8333, 0.428], ["C", 0.0, 0.0, 0.428], ["C", 0.1667, 0.3333, 0.428], ["C", 0.3333, 0.6667, 0.428], ["C", 0.3333, 0.1667, 0.428], ["C", 0.5, 0.5, 0.428], ["C", 0.6667, 0.8333, 0.428], ["C", 0.5, 1.0, 0.428], ["C", 0.6667, 0.3333, 0.428], ["C", 0.8333, 0.6667, 0.428], ["C", 0.8333, 0.1667, 0.428], ["Si", 1.0, 0.5, 0.3858], ["Si", 0.1667, 0.8333, 0.3858], ["Si", 0.0, 0.0, 0.3858], ["Si", 0.1667, 0.3333, 0.3858], ["Si", 0.3333, 0.6667, 0.3858], ["Si", 0.3333, 0.1667, 0.3858], ["Si", 0.5, 0.5, 0.3858], ["Si", 0.6667, 0.8333, 0.3858], ["Si", 0.5, 1.0, 0.3858], ["Si", 0.6667, 0.3333, 0.3858], ["Si", 0.8333, 0.6667, 0.3858], ["Si", 0.8333, 0.1667, 0.3858], ["C", 0.1667, 0.6667, 0.3718], ["C", 0.3333, 0.0, 0.3718], ["C", 0.1667, 0.1667, 0.3718], ["C", 0.3333, 0.5, 0.3718], ["C", 0.5, 0.8333, 0.3718], ["C", 0.5, 0.3333, 0.3718], ["C", 0.6667, 0.6667, 0.3718], ["C", 0.8333, 0.0, 0.3718], ["C", 0.6667, 0.1667, 0.3718], ["C", 0.8333, 0.5, 0.3718], ["C", 0.0, 0.8333, 0.3718], ["C", 0.0, 0.3333, 0.3718], ["H", 0.1667, 0.6667, 0.348], ["H", 0.3333, 0.0, 0.348], ["H", 0.1667, 0.1667, 0.348], ["H", 0.3333, 0.5, 0.348], ["H", 0.5, 0.8333, 0.348], ["H", 0.5, 0.3333, 0.348], ["H", 0.6667, 0.6667, 0.348], ["H", 0.8333, 0.0, 0.348], ["H", 0.6667, 0.1667, 0.348], ["H", 0.8333, 0.5, 0.348], ["H", 0.0, 0.8333, 0.348], ["H", 0.0, 0.3333, 0.348], ["Si", 0.9981, 0.4995, 0.0008], ["Si", 0.1659, 0.8328, 0.9998], ["Si", 0.0017, 0.0006, 0.0005], ["Si", 0.1709, 0.3366, 0.0], ["Si", 0.3343, 0.6664, 0.001], ["Si", 0.3375, 0.1688, 0.9995], ["Si", 0.5025, 0.5028, 0.001], ["Si", 0.6709, 0.8341, 0.0005], ["Si", 0.4984, 0.997, 0.9984], ["Si", 0.6655, 0.3321, 0.9999], ["Si", 0.833, 0.6638, 1.0], ["Si", 0.8327, 0.1607, 0.9995], ["C", 0.1669, 0.6658, 0.0141], ["C", 0.3339, 0.0007, 0.0135], ["C", 0.17, 0.1685, 0.0132], ["C", 0.3359, 0.5016, 0.0146], ["C", 0.5019, 0.8333, 0.0136], ["C", 0.5015, 0.3351, 0.014], ["C", 0.6686, 0.6667, 0.0143], ["C", 0.8352, 0.9991, 0.0152], ["C", 0.6661, 0.165, 0.0125], ["C", 0.8317, 0.4979, 0.0145], ["C", 0.9995, 0.8319, 0.0134], ["C", 0.0005, 0.332, 0.0129], ["Si", 0.1667, 0.6665, 0.056], ["Si", 0.3335, 0.0003, 0.0556], ["Si", 0.1674, 0.167, 0.0557], ["Si", 0.3339, 0.5005, 0.0564], ["Si", 0.5004, 0.8336, 0.0558], ["Si", 0.5003, 0.3336, 0.056], ["Si", 0.6671, 0.6667, 0.0562], ["Si", 0.8335, 0.9997, 0.0563], ["Si", 0.6662, 0.166, 0.0553], ["Si", 0.8326, 0.4995, 0.0562], ["Si", 0.9996, 0.8328, 0.0557], ["Si", 0.9999, 0.3328, 0.0556], ["C", 0.1667, 0.5, 0.0699], ["C", 0.3333, 0.8333, 0.0699], ["C", 0.1667, 1.0, 0.0699], ["C", 0.3333, 0.3333, 0.0699], ["C", 0.5, 0.6667, 0.0699], ["C", 0.5, 0.1667, 0.0699], ["C", 0.6667, 0.5, 0.0699], ["C", 0.8333, 0.8333, 0.0699], ["C", 0.6667, 1.0, 0.0699], ["C", 0.8333, 0.3333, 0.0699], ["C", 0.0, 0.6667, 0.0699], ["C", 0.0, 0.1667, 0.0699], ["Si", 0.1667, 0.5, 0.1121], ["Si", 0.3333, 0.8333, 0.1121], ["Si", 0.1667, 1.0, 0.1121], ["Si", 0.3333, 0.3333, 0.1121], ["Si", 0.5, 0.6667, 0.1121], ["Si", 0.5, 0.1667, 0.1121], ["Si", 0.6667, 0.5, 0.1121], ["Si", 0.8333, 0.8333, 0.1121], ["Si", 0.6667, 1.0, 0.1121], ["Si", 0.8333, 0.3333, 0.1121], ["Si", 0.0, 0.6667, 0.1121], ["Si", 0.0, 0.1667, 0.1121], ["C", 0.1667, 0.6667, 0.1261], ["C", 0.3333, 0.0, 0.1261], ["C", 0.1667, 0.1667, 0.1261], ["C", 0.3333, 0.5, 0.1261], ["C", 0.5, 0.8333, 0.1261], ["C", 0.5, 0.3333, 0.1261], ["C", 0.6667, 0.6667, 0.1261], ["C", 0.8333, 0.0, 0.1261], ["C", 0.6667, 0.1667, 0.1261], ["C", 0.8333, 0.5, 0.1261], ["C", 0.0, 0.8333, 0.1261], ["C", 0.0, 0.3333, 0.1261], ["Si", 0.1667, 0.6667, 0.1682], ["Si", 0.3333, 0.0, 0.1682], ["Si", 0.1667, 0.1667, 0.1682], ["Si", 0.3333, 0.5, 0.1682], ["Si", 0.5, 0.8333, 0.1682], ["Si", 0.5, 0.3333, 0.1682], ["Si", 0.6667, 0.6667, 0.1682], ["Si", 0.8333, 0.0, 0.1682], ["Si", 0.6667, 0.1667, 0.1682], ["Si", 0.8333, 0.5, 0.1682], ["Si", 0.0, 0.8333, 0.1682], ["Si", 0.0, 0.3333, 0.1682], ["C", 1.0, 0.5, 0.182], ["C", 0.1667, 0.8333, 0.182], ["C", 0.0, 0.0, 0.182], ["C", 0.1667, 0.3333, 0.182], ["C", 0.3333, 0.6667, 0.182], ["C", 0.3333, 0.1667, 0.182], ["C", 0.5, 0.5, 0.182], ["C", 0.6667, 0.8333, 0.182], ["C", 0.5, 1.0, 0.182], ["C", 0.6667, 0.3333, 0.182], ["C", 0.8333, 0.6667, 0.182], ["C", 0.8333, 0.1667, 0.182], ["Si", 1.0, 0.5, 0.2242], ["Si", 0.1667, 0.8333, 0.2242], ["Si", 0.0, 0.0, 0.2242], ["Si", 0.1667, 0.3333, 0.2242], ["Si", 0.3333, 0.6667, 0.2242], ["Si", 0.3333, 0.1667, 0.2242], ["Si", 0.5, 0.5, 0.2242], ["Si", 0.6667, 0.8333, 0.2242], ["Si", 0.5, 1.0, 0.2242], ["Si", 0.6667, 0.3333, 0.2242], ["Si", 0.8333, 0.6667, 0.2242], ["Si", 0.8333, 0.1667, 0.2242], ["C", 0.1667, 0.6667, 0.2382], ["C", 0.3333, 0.0, 0.2382], ["C", 0.1667, 0.1667, 0.2382], ["C", 0.3333, 0.5, 0.2382], ["C", 0.5, 0.8333, 0.2382], ["C", 0.5, 0.3333, 0.2382], ["C", 0.6667, 0.6667, 0.2382], ["C", 0.8333, 0.0, 0.2382], ["C", 0.6667, 0.1667, 0.2382], ["C", 0.8333, 0.5, 0.2382], ["C", 0.0, 0.8333, 0.2382], ["C", 0.0, 0.3333, 0.2382], ["H", 0.1667, 0.6667, 0.2621], ["H", 0.3333, 0.0, 0.2621], ["H", 0.1667, 0.1667, 0.2621], ["H", 0.3333, 0.5, 0.2621], ["H", 0.5, 0.8333, 0.2621], ["H", 0.5, 0.3333, 0.2621], ["H", 0.6667, 0.6667, 0.2621], ["H", 0.8333, 0.0, 0.2621], ["H", 0.6667, 0.1667, 0.2621], ["H", 0.8333, 0.5, 0.2621], ["H", 0.0, 0.8333, 0.2621], ["H", 0.0, 0.3333, 0.2621], ["O", 0.9042, 0.9731, 0.7464], ["Ta", 0.8645, 0.2167, 0.8876], ["Ta", 0.6049, 0.2577, 0.7879], ["O", 0.6583, 0.3378, 0.9627], ["Ta", 0.1522, 0.6282, 0.8848], ["O", 0.6547, 0.8294, 0.6452], ["O", 0.0751, 0.4666, 0.8062], ["O", 0.9764, 0.6006, 0.7653], ["O", 0.8423, 0.7072, 0.7332], ["Ta", 0.4934, 0.3036, 0.9321], ["O", 0.4181, 0.8056, 0.773], ["O", 0.7167, 0.0165, 0.9078], ["O", 0.4978, 0.5134, 0.6455], ["O", 0.8959, 0.1096, 0.853], ["O", 0.9781, 0.8896, 0.83], ["Ta", 0.8145, 0.3334, 0.7153], ["O", 0.7024, 0.2001, 0.8672], ["Ta", 0.7598, 0.8204, 0.724], ["O", 0.5083, 0.672, 0.9165], ["O", 0.4315, 0.324, 0.6941], ["O", 0.8464, 0.1553, 0.6457], ["Ga", 0.3071, 0.902, 0.771], ["O", 0.5413, 0.1669, 0.8243], ["Ga", 0.5153, 0.0022, 0.6857], ["O", 0.1208, 0.1127, 0.6998], ["O", 0.0198, 0.5171, 0.6472], ["O", 0.6883, 0.8325, 0.9643], ["O", 0.0183, 0.3939, 0.8683], ["O", 0.1609, 0.8398, 0.6462], ["Ga", 0.1039, 0.0754, 0.7434], ["O", 0.4836, 0.9805, 0.9622], ["Ta", 0.8288, 0.9296, 0.8368], ["O", 0.0147, 0.0197, 0.6469], ["O", 0.463, 0.0872, 0.7687], ["O", 0.3686, 0.3649, 0.916], ["O", 0.2384, 0.7564, 0.7357], ["Ga", 0.5542, 0.7702, 0.79], ["O", 0.3333, 0.665, 0.9635], ["O", 0.1459, 0.326, 0.6482], ["O", 0.6225, 0.6502, 0.694], ["O", 0.2442, 0.3427, 0.8214], ["Ta", 0.8653, 0.0106, 0.9367], ["Ga", 0.1616, 0.4339, 0.8395], ["O", 0.7574, 0.2938, 0.7547], ["Ta", 0.0339, 0.7257, 0.7326], ["O", 0.9885, 0.1661, 0.9117], ["Ga", 0.1522, 0.4809, 0.6707], ["Ta", 0.3288, 0.5021, 0.9355], ["O", 0.1689, 0.8014, 0.8003], ["O", 0.3294, 0.6499, 0.6469], ["O", 0.1993, 0.3647, 0.9639], ["O", 0.7238, 0.9174, 0.8026], ["Ta", 0.5907, 0.4536, 0.6776], ["O", 0.9792, 0.6094, 0.906], ["Ta", 0.2059, 0.016, 0.6762], ["Ga", 0.3209, 0.8302, 0.9462], ["O", 0.4876, 0.5901, 0.803], ["Ta", 0.3746, 0.687, 0.7337], ["O", 0.8346, 0.6527, 0.6476], ["Ga", 0.6783, 0.6746, 0.939], ["Ga", 0.1361, 0.8697, 0.8357], ["O", 0.6665, 0.4906, 0.9196], ["Ta", 0.3521, 0.4039, 0.7863], ["O", 0.8192, 0.644, 0.9632], ["O", 0.682, 0.1587, 0.6996], ["O", 0.641, 0.35, 0.6472], ["O", 0.4815, 0.1735, 0.9028], ["O", 0.0007, 0.0063, 0.9644], ["O", 0.2793, 0.7909, 0.9066], ["O", 0.0479, 0.6679, 0.8476], ["O", 0.2817, 0.5616, 0.7007], ["O", 0.8289, 0.3264, 0.9172], ["Ta", 0.9861, 0.5714, 0.8074], ["O", 0.311, 0.1425, 0.6448], ["O", 0.9798, 0.5018, 0.9647], ["O", 0.6895, 0.7986, 0.8615], ["O", 0.791, 0.4293, 0.8079], ["O", 0.7236, 0.4348, 0.7047], ["O", 0.0466, 0.8299, 0.693], ["O", 0.4986, 0.9138, 0.8684], ["O", 0.3516, 0.013, 0.6965], ["Ta", 0.8495, 0.495, 0.9349], ["O", 0.505, 0.5136, 0.9635], ["O", 0.1667, 0.8262, 0.9638], ["O", 0.3211, 0.5204, 0.7567], ["O", 0.4994, 0.8289, 0.6997], ["O", 0.3625, 0.1887, 0.9629], ["O", 0.8287, 0.1342, 0.964], ["O", 0.8176, 0.9723, 0.6934], ["O", 0.5922, 0.7533, 0.7476], ["O", 0.5106, 0.362, 0.7832], ["O", 0.2207, 0.2318, 0.7644], ["Ga", 0.5926, 0.8349, 0.8913], ["O", 0.8151, 0.833, 0.9173], ["O", 0.273, 0.615, 0.8558], ["Ta", 0.4941, 0.0819, 0.8651], ["Ta", 0.9618, 0.1341, 0.6748], ["O", 0.4959, 0.9936, 0.6462], ["O", 0.2931, 0.0002, 0.8549], ["O", 0.1443, 0.9243, 0.7485], ["Ga", 0.9957, 0.6696, 0.6666], ["Ga", 0.5069, 0.7018, 0.6686], ["O", 0.9964, 0.5705, 0.7031], ["O", 0.9827, 0.3072, 0.6964], ["O", 0.1914, 0.5115, 0.9125]]}, "definitions": "The barrier for holes is the channel's valence edge less the insulator's, and that for electrons is the insulator's conduction edge less the channel's. By our own rule, the glass's valence edge passes over one filled level for every 20 anions, which in oxides usually puts it 0.2 to 0.7 eV under the highest, and with nitrogen can put it further. Its conduction edge passes over up to as many empty levels that are spread over fewer than ten atoms.", "run_times": ["r²SCAN and HSE06 on the channel's crystal (8 atoms): 8 s on 16 vCPUs (Intel Xeon).", "melt, quench and vibrations of the glass with PET-MAD, 6 runs (105 atoms): 2,636 to 2,889 s each on 4 vCPUs (AMD EPYC).", "r²SCAN relaxation of the glass in the DFT code, 6 runs (105 atoms): 192 to 932 s each on 16 vCPUs (AMD EPYC, Intel Xeon).", "levels of the glass in the DFT code, once with HSE06 and twice with dielectric-dependent PBE0, 6 runs (105 atoms): 303 to 545 s each on 16 vCPUs (AMD EPYC, Intel Xeon).", "melt and quench of the insulator on the channel with PET-MAD, 10 runs (273 atoms): 771 to 1,525 s each on 16 vCPUs (AMD EPYC, Intel Xeon).", "r²SCAN relaxation of the stack in the DFT code, 10 runs (369 atoms): 169 to 576 s each on 16 vCPUs (AMD EPYC, Intel Xeon)."]}